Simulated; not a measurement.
{"formula": "RbIrF6", "space_group": "R-3m", "property": "electric field gradients and quadrupole couplings", "method": {"name": "r²SCAN", "program": "dft", "known_error": "These runs use the DFT code's usual PAW data, as the ground state did."}, "notes": ["The gradients are for atoms at rest. Vzz is the tensor's principal value of largest size. A coupling is the size of eQVzz/h, for the isotope's tabulated quadrupole moment Q (Stone, IAEA, INDC(NDS)-0833, 2021).", "Spin–orbit coupling is left out, which can move the gradients at and beside Ir. In our tests it moved some heavy elements' by next to nothing, and Bi's in Bi₂Se₃ by over half.", "The gradients are those of the magnetic state, whose order, uneven filling of the orbitals or slight distortion can give a site a gradient or an asymmetry that the structure's symmetry forbids. Where it makes a site's atoms differ, the largest is given. An NQR line leaves out the hyperfine field of that order, which would split it.", "The gradient at Ir depends on how its open d shell is filled, which spin–orbit coupling, left out here, can change. In our tests on four salts of Fe with nearly degenerate d orbitals, the splittings were mostly 1.6 to 3 times too large.", "The remaining notes are on the crystal's structure and ground state.", "The magnetic orders were compared without spin–orbit coupling, which is strong on Ir, and can change which is lowest.", "r²SCAN can choose the wrong magnetic order, or give one to a crystal that really has none."], "caution": "The crystal's structure or ground state is in some doubt; see the notes after the results.", "structure": {"cell": {"a": 7.763, "c": 7.515}, "sites": [["Rb", "3a", 0, 0, 0], ["Ir", "3b", 0, 0, 0.5], ["F", "18h", 0.1149, 0.8851, 0.6448]], "relaxed_in": "r²SCAN", "starting_structure": "a calculated one, made by putting other elements into a structure from the Materials Project or the Crystallography Open Database and relaxing it with the learned potential PET-OMat"}, "values": {"sites": {"Rb": {"Vzz_1e21_V_per_m2": 2.25, "asymmetry": 0.0, "isotope": "87Rb", "quadrupole_coupling_size_MHz": 7.25, "highest_NQR_line_MHz": 3.62}, "Ir": {"Vzz_1e21_V_per_m2": -50.1, "asymmetry": 0.0, "Vzz_axis": "along c", "isotope": "191Ir", "quadrupole_coupling_size_MHz": 989, "highest_NQR_line_MHz": 495}, "F": {"Vzz_1e21_V_per_m2": 17.1, "asymmetry": 0.28}}}, "ground_state": {"method": "r²SCAN", "program": "dft", "energy_above_hull_meV_per_atom": 0, "magnetic_order": "antiferromagnetic"}, "notes_on_the_results": {"notes": ["By Löwdin's projections in the DFT code, Ir's d orbitals hold 6.39 electrons, and dxy + dx²−y² − (dxz + dyz)/2 − dz² is −0.56, with z along the axis of Vzz. These counts move charge from anions to cations, so they compare only between sites with like neighbours, and to about 0.03 electron. A positive imbalance makes Vzz more positive, but uneven p orbitals, which aren't counted, often outweigh it.", "The gradient at Ir is less sure than the known error says.", "The remaining notes are on the crystal's structure and ground state.", "Without a U, the gap in r²SCAN of a compound with moments on an open d shell can be several times too narrow.", "By the formula's charges, its Ir has four 5d electrons, and in an octahedron spin–orbit coupling usually leaves such an ion with no moment (J = 0). So the real crystal may well have no moments on Ir, and no order of them. In our tests K₂OsBr₆ and Ba₂YIrO₆ kept their moments even with the coupling, though both are really non-magnetic (Warzanowski et al., doi:10.1103/PhysRevB.108.125120, 2023; and Hammerath et al., arXiv:1707.06027, 2017)."]}, "run_times": {"this_property": ["r²SCAN single point with electric field gradients (16 atoms, 175 k-points, spin-polarised): 68 s on 4 vCPUs (Intel Xeon).", "r²SCAN single point (16 atoms, 175 k-points, spin-polarised): 8 s on 16 vCPUs (AMD EPYC).", "Together these used 6.7 vCPU-minutes."]}}